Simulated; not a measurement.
{"formula": "Ir2CrGa", "space_group": "P4/mmm", "property": "Bader charges", "method": {"name": "r²SCAN, with Bader's analysis of the density", "program": "our DFT code", "known_error": "In our tests on over 100 crystals, our DFT code's and VASP's mean charges of an element differed by 0.01 e in the median, and by about 0.3 e at most, in perchlorates, where our DFT code's match a calculation with all the electrons."}, "notes": ["A Bader charge is not an oxidation state: in a salt it's usually smaller, and in an alloy it also counts how the atoms share the space.", "Our own script averages the atoms' charges, and gives any maximum of the density on a bond between two like atoms of a non-metal or metalloid to those atoms.", "Electrons between the atoms, as in an electride, count as an atom's unless the density has a maximum there.", "The values leave out spin–orbit coupling.", "The remaining notes are on the crystal's structure and ground state.", "r²SCAN can give a metal moments that are too large, or that the real one lacks, and can choose the wrong order."], "structure": {"cell": {"a": 2.834, "c": 6.829}, "sites": [["Ir", "2g", 0, 0, 0.2544], ["Cr", "1c", 0.5, 0.5, 0], ["Ga", "1d", 0.5, 0.5, 0.5]], "relaxed_in": "r²SCAN", "starting_structure": "a calculated one from the Alexandria database"}, "values": {"mean_charges_e": {"Ir": -0.93, "Cr": 1.07, "Ga": 0.79}, "mean_basin_volumes_Å3": {"Ir": 17.8, "Cr": 9.3, "Ga": 9.8}}, "ground_state": {"method": "r²SCAN", "program": "our DFT code", "energy_above_hull_meV_per_atom": 0, "magnetic_order": "antiferromagnetic"}, "run_times": {"this_property": ["Our DFT code, r²SCAN single point with Bader charges (8 atoms, 800 k-points, spin-polarised): 50 s on 4 vCPUs (Intel Xeon)."]}}